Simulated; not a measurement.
{"formula": "Fr2Ni3S4", "space_group": "Fmmm", "property": "refractive index and optical absorption", "method": {"name": "r²SCAN+rVV10 by independent particles, moved to HSE06's gap, without excitons, local fields, phonons or spin–orbit coupling", "program": "dft"}, "notes": ["The onsets share the error of HSE06's gap. In our tests on eight compounds of Cr, Fe, Co or Ni without moments, HSE06's gap was always wider than the measured one, by 0.5 to 2.3 eV, about as much as it lay above plain r²SCAN's.", "Coordinates of k are in the reciprocal axes of the conventional cell.", "The remaining notes are on the crystal's structure and ground state.", "Nearly all the compounds of Fr from which the hull is built are copies of like elements' compounds, so a missing competing phase is likelier than usual.", "The gap in r²SCAN+rVV10 is typically 20 to 30% too narrow, by our tests."], "caution": "Some of these results are doubtful; see the notes after them.", "structure": {"cell": {"a": 5.925, "b": 10.05, "c": 14.883}, "sites": [["Fr", "8i", 0, 0, 0.3357], ["Ni", "4a", 0, 0, 0], ["Ni", "8e", 0.25, 0.25, 0], ["S", "16m", 0, 0.1677, 0.095]], "relaxed_in": "r²SCAN+rVV10", "starting_structure": "a guess, made by putting other elements into another crystal's structure, with its cell estimated from like compounds, by learned potentials and a fit to DFT's volumes"}, "values": {"refractive_index_at_long_wavelengths": 2.39, "electronic_permittivity": 5.69, "refractive_index_at_589_nm": 2.58, "refractive_index_at_589_nm_by_polarisation": {"along a": 2.66, "along b": 2.65, "along c": 2.44}, "birefringence_at_long_wavelengths": 0.187, "birefringence_at_589_nm": 0.223, "abbe_number": null, "onset_of_direct_absorption_at_1_per_μm_eV": 2.81, "onset_above_band_gap_eV": 0.4, "onset_of_direct_absorption_at_10_per_μm_eV": 3.0, "direct_absorption_at_589_nm_per_μm": 0, "efficiency_of_an_ideal_solar_cell_0.5_μm_thick_by_direct_absorption_percent": 5.8}, "ground_state": {"method": "r²SCAN+rVV10", "program": "dft", "energy_above_hull_meV_per_atom": 0, "magnetic_order": "none"}, "notes_on_the_results": {"notes": ["The shift to HSE06's gap, of 1.49 eV, is probably set by d or f levels. It would then be false for the other transitions, and this spectrum far from the real one.", "Every transition is moved up by 1.49 eV, which makes the least direct gap 2.78 eV, as in HSE06. The band gap in HSE06 is 2.41 eV, and without phonons nothing is absorbed between the two.", "The transition across r²SCAN+rVV10's least direct gap, at a point near k = (0.33, 0.22, 0.94), is forbidden or nearly so: its Kane energy 2|p|²/m is under 0.01 eV. The first transition at that point whose mean Kane energy is 1 eV or more lies 0.77 eV higher.", "Some polarisation reaches 1 per μm at 2.78 eV, and at 3.42 eV all of them do, a spread of 0.64 eV. By axis, it is first reached at 3.42 eV along a, 3.42 eV along b and 2.78 eV along c.", "Up to 10 eV, the mean ε₂, smoothed by 0.1 eV, has 6 peaks, of which the lowest in energy and the most prominent are 2.3 at 3.1 eV, 11 at 3.7 eV, 5.9 at 6.0 eV and 5.8 at 8.1 eV.", "The mean index rises by 0.2141 from 656 to 486 nm, for an Abbe number of 7.4, which doesn't count, since with phonons the crystal would absorb some of that light across its indirect gap.", "Sunlight (AM1.5G) offers 7.4 mA/cm² above the band gap of 2.41 eV, of which a film 500 nm thick on a mirror, with no reflection at its front, absorbs 3.0 by direct transitions. With only the radiative loss of a perfect absorber with that gap, a film's efficiency would be 5.8%. With so indirect a gap a real film also absorbs with a phonon's help, as silicon does, and could be far more efficient. That is as uncertain as the absorption near the edge.", "The shift exceeds the gap that it corrects, so the strength of the absorption near the edge is uncertain."], "on_the_method": {"known_error": "In our test on pyrite, in which so large a shift was set by d levels, this method put the edge of absorption over 1 eV too high."}}, "run_times": {"this_property": ["HSE06 single point with band energies (9 atoms, 75 k-points, bands at 9 k-points): 15 s on 16 vCPUs (AMD EPYC).", "r²SCAN+rVV10 single point with independent-particle optics, 2 runs (9 atoms, 84 k-points): 67 s (1 k-point for the optics, 29 empty bands) and 12 min (56 empty bands, k·p interpolation between the k-points) on 4 vCPUs (Intel Xeon).", "Together these used 57 vCPU-minutes."]}}